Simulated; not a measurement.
{"formula": "CuPdSe4", "space_group": "C2/m", "property": "plasma frequency and Fermi velocity", "method": {"name": "r²SCAN", "program": "The DFT code and BoltzTraP2 26.3.1", "known_error": "In our tests on 28 metals, its plasma frequencies missed the measured ones by 13% in the median and were mostly too high, most of all in the magnets Fe and FeSn, at 1.7 and 2.6 times the measured."}, "notes": ["BoltzTraP2 interpolated the bands from 3886 irreducible k-points. The sums over the Fermi surface are at 300 K, without spin–orbit coupling. The plasma frequency is Drude's, unscreened. All electrons are taken to have one mean free path λ, which isn't calculated. Correlations that make electrons heavier are left out."], "structure": {"cell": {"a": 11.442, "b": 3.726, "c": 6.491, "beta": 122.15}, "sites": [["Cu", "2a", 0, 0, 0], ["Pd", "2d", 0, 0.5, 0.5], ["Se", "4i", 0.1251, 0, 0.4328], ["Se", "4i", 0.355, 0, 0.0436]], "relaxed_in": "r²SCAN", "starting_structure": "a calculated one from the Alexandria database"}, "values": {"plasma_frequency_eV": 4.67, "rms_fermi_velocity_1e5_m_per_s": 6.66, "resistivity_times_mean_free_path_1e-16_ohm_m2": 15.7, "lowest_plasma_frequency_eV": 3.23, "highest_plasma_frequency_eV": 5.34, "resistivity_times_mean_free_path_along_best_axis_1e-16_ohm_m2": 12.5, "resistivity_times_mean_free_path_along_worst_axis_1e-16_ohm_m2": 29.7}, "ground_state": {"method": "r²SCAN", "program": "dft", "energy_above_hull_meV_per_atom": 68, "magnetic_order": "none"}, "notes_on_the_results": {"notes": ["The plasma frequency is 5.34 eV at 4° from a, 5.15 along b and 3.23 at 4° from the normal to the ab plane, with a root mean square of 4.67. On their own k-mesh, these sums have 0.37 states per eV and atom at the Fermi level.", "The resistivity times λ is 12.5 × 10⁻¹⁶ Ω m² at 5° from a, 13.0 along b and 29.7 at 5° from the normal to the ab plane, with a harmonic mean of 15.7.", "The remaining notes are on the crystal's structure and ground state.", "Another structure of this formula, one from Alexandria in space group P2/c, lies 18 meV per atom below the crystal."]}, "run_times": {"this_property": ["r²SCAN single point with band energies (6 atoms, 384 k-points, bands at 180 k-points): 52 s on 4 vCPUs (Intel Xeon).", "r²SCAN single point with band energies, 8 runs (6 atoms, 384 k-points): from 6 s (bands at 481 k-points) to 19 s (bands at 1,295 k-points) on 16 vCPUs, summing to 1.8 min.", "BoltzTraP2, band interpolation and Boltzmann transport, 3 runs (6 atoms, 4 bands): from 6 s (180 irreducible k-points) to 12 s (1,334 irreducible k-points) on 4 vCPUs (AMD EPYC), summing to 25 s.", "BoltzTraP2, band interpolation and Boltzmann transport (6 atoms, 4 bands, 3,886 irreducible k-points): 32 s on 32 vCPUs (AMD EPYC).", "Together these used 52 vCPU-minutes."]}}